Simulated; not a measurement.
{"formula": "Cs2Li2PaSe4", "space_group": "C2/m", "property": "magnetic ground state among collinear orders", "method": {"name": "r²SCAN+rVV10", "program": "dft", "known_error": "On compounds of Ce, Yb and the actinides in our tests, it told rightly whether a magnet has a net moment or is an antiferromagnet in 29 of 41, and gave moments to 30 of 43 that have no magnetic order. Its competing phases and elements may have used any of our builds. Put on one zero, their energies agreed within 0.13 meV per atom in nine of ten, but about one magnetic run in fifty ended in another state."}, "notes": ["The moments are spins alone, and a site's is that within a sphere whose radius is about 0.4 of its atom's shortest bond.", "The values with spin–orbit coupling rest on a further run, with no atom moved and the spins started along c. All the others leave it out.", "Few compounds of Pa have been made, so a missing competing phase is likelier than usual.", "A partly filled 5f shell has several states in r²SCAN, and a calculation can end in one that is up to 0.1 eV per atom above the lowest, with another gap and another ranking of the magnetic orders.", "The moments on protactinium are the spins alone, without the orbital moment, which opposes the spin and is usually as large or larger. The real moments on protactinium, and their order, may be quite different, or they may vanish.", "The fillings of the 5f orbitals in these states weren't compared, so some of the difference between them may not be a coupling of the spins.", "r²SCAN puts the filled 5f levels of protactinium too high and the empty ones too low, so the real gap may be much wider than r²SCAN's.", "With spin–orbit coupling a gap in r²SCAN+rVV10 is usually too narrow, so it needn't be nearer the real one than the gap without."], "caution": "Some of these results are doubtful; see the notes after them.", "structure": {"cell": {"a": 15.706, "b": 4.332, "c": 8.205, "beta": 108.75}, "sites": [["Cs", "4i", 0.1397, 0, 0.563], ["Li", "4i", 0.319, 0, 0.0139], ["Pa", "2a", 0, 0, 0], ["Se", "4i", 0.191, 0, 0.1529], ["Se", "4i", 0.4823, 0, 0.223]], "relaxed_in": "r²SCAN+rVV10", "starting_structure": "a calculated one from the Alexandria database"}, "values": {"magnetic_order": "antiferromagnetic", "kind_of_order_is_decided_in_this_method": true, "net_moment_μB_per_formula_unit": 0.0, "site_moments_μB": {"Pa": [0.98, -0.98]}, "with_spin_orbit": {"sizes_of_spin_moments_μB": {"Pa": 0.9}}, "without_it_on_the_same_k_points": {"sizes_of_spin_moments_μB": {"Pa": 0.98}}, "list_of_orders": [{"order": "the ground state's order (spins opposed in all of the Pa–Pa pairs at 4.27 Å, half at 8.12 Å and all at 8.27 Å)", "energy_meV_per_magnetic_atom": -132}, {"order": "spins opposed in all of the Pa–Pa pairs at 4.27 Å, half at 8.12 Å and none at 8.27 Å", "energy_meV_per_magnetic_atom": -132}, {"order": "spins opposed in none of the Pa–Pa pairs at 4.27 Å, none at 8.12 Å and all at 8.27 Å", "energy_meV_per_magnetic_atom": -0.5}, {"order": "parallel spins", "energy_meV_per_magnetic_atom": 0}]}, "ground_state": {"method": "r²SCAN+rVV10", "program": "dft", "energy_above_hull_meV_per_atom": 0}, "notes_on_the_results": {"notes": ["By their coarse meshes of k-points, the list's energies can be several meV off.", "Spins are opposed in all of the Pa–Pa pairs at 4.33 Å. The spins form alternating (1 1 −1) layers, 3.8 Å apart.", "This is the lowest state found from seven collinear starts. The list's distances and energies, per Pa, are from rougher runs with fewer k-points, on the structure relaxed from parallel spins. With the two compared states relaxed and with the full k-points, this state lies 146 meV per Pa below parallel spins. The list leaves out further states, from +13.8 up. In the list, the states at −0.5 and 0 are metals."]}}